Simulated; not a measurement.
{"formula": "ScHfN2", "space_group": "P4/mmm", "property": "electric field gradients and quadrupole couplings", "method": {"name": "r²SCAN", "program": "dft", "known_error": "In our tests on 74 crystals, 83 quadrupole couplings of various elements lay typically 10% from the measured ones, and within 25% four times in five, though small ones can be far off."}, "notes": ["The gradients are for atoms at rest. Vzz is the tensor's principal value of largest size. A coupling is the size of eQVzz/h, for the isotope's tabulated quadrupole moment Q (Stone, IAEA, INDC(NDS)-0833, 2021). A site's number counts its element's sites in the structure's order.", "Spin–orbit coupling is left out, which can move the gradients at and beside Hf. In our tests it moved some heavy elements' by next to nothing, and Bi's in Bi₂Se₃ by over half."], "caution": "Some of these results are doubtful; see the notes after them.", "structure": {"cell": {"a": 3.187, "c": 4.494}, "sites": [["Sc", "1a", 0, 0, 0], ["Hf", "1d", 0.5, 0.5, 0.5], ["N", "1b", 0, 0, 0.5], ["N", "1c", 0.5, 0.5, 0]], "relaxed_in": "r²SCAN", "starting_structure": "a calculated one from the Open Quantum Materials Database"}, "values": {"sites": {"Sc": {"Vzz_1e21_V_per_m2": 0.14, "asymmetry": 0.0, "Vzz_axis": "along c (towards a neighbouring N)", "isotope": "45Sc", "quadrupole_coupling_size_MHz": 0.719, "highest_NQR_line_MHz": 0.154}, "Hf": {"Vzz_1e21_V_per_m2": -3.1, "asymmetry": 0.0, "isotope": "177Hf", "quadrupole_coupling_size_MHz": 252, "highest_NQR_line_MHz": 54.1}, "N1": {"Vzz_1e21_V_per_m2": -0.24, "asymmetry": 0.0, "isotope": "14N", "quadrupole_coupling_size_MHz": 0.12, "highest_NQR_line_MHz": 0.09}, "N2": {"Vzz_1e21_V_per_m2": 0.03}}}, "ground_state": {"method": "r²SCAN", "program": "dft", "energy_above_hull_meV_per_atom": 0, "magnetic_order": "none"}, "notes_on_the_results": {"notes": ["At Sc, a coarser mesh of k-points changes the gradient by 11%.", "At Hf, N1 and N2, a coarser mesh of k-points may change the gradient by up to a quarter, or by 0.04 × 10²¹ V/m² where it is small.", "At N2 the asymmetry comes out as 0.00, and 14N's coupling and highest NQR line as 0.016 and 0.012 MHz. Only Vzz is given as a value, and it shows only that the gradient is near zero, since in a metal so small a one may be mostly the k-mesh's noise."]}, "run_times": {"this_property": ["r²SCAN single point with electric field gradients (4 atoms, 21,250 k-points): 11 s on 16 vCPUs (AMD EPYC).", "r²SCAN single point with electric field gradients (4 atoms, 8,424 k-points): 18 s on 4 vCPUs (AMD EPYC).", "Together these used 4.1 vCPU-minutes."]}}